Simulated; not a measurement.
{"formula": "Ga2O3", "space_group": "R-3c", "property": "Seebeck coefficient against doping and temperature", "of": {"carriers": "electrons"}, "method": {"name": "Boltzmann equation at a constant relaxation time, on HSE06's bands with spin–orbit coupling, as our own script fitted them to its levels and r²SCAN's", "program": "The DFT code and BoltzTraP2 26.3.1", "known_error": "In our only tests with gaps over 1 eV in r²SCAN, on three oxides and TiCoSb, whose gaps reach 2.2 eV, it fell short of all 14 measured coefficients, typically by a third."}, "notes": ["BoltzTraP2 interpolated the bands from 224 k-points that symmetry leaves distinct, and misses further points near the edges by about 3 meV.", "Each mass is that of one parabolic band with as many electrons and the same conductivity or Seebeck coefficient.", "The values without an axis are for grains of all orientations side by side.", "While one sign of carrier conducts, the coefficient depends on how the relaxation time changes with energy, and not on its length. The second set of values has scattering in proportion to the density of states, which in doped crystals missed measurements by more, nearly always falling short, and sometimes had the wrong sign.", "The highest power factor is sought among the dopings of 10¹⁷ to 10²¹ per cm³ that give the coefficient the carriers' own sign, and leave the Fermi level within 0.5 eV of the gap.", "Doping only moves the Fermi level in the static crystal's bands, which is crude at 10²¹ per cm³. Phonon drag and polarons are left out, and whether the crystal can be so doped or so heated isn't calculated.", "The remaining notes are on the crystal's structure and ground state.", "The measured crystal that matches it was made under high pressure, and may be only metastable at normal pressure.", "A real form can lie above another if it is made at high pressure or temperature. DFT can also misrank two forms, as r²SCAN puts rutile above anatase, and hcp Co above bcc.", "The gap in r²SCAN is typically 20 to 30% too narrow, by our tests."], "caution": "Some of these results are doubtful; see the notes after them.", "structure": {"cell": {"a": 4.984, "c": 13.443}, "sites": [["Ga", "12c", 0, 0, 0.1446], ["O", "18e", 0.3036, 0, 0.25]], "relaxed_in": "r²SCAN", "starting_structure": "a measured one from the Crystallography Open Database"}, "values": {"net_doping_per_cm3": [1e+18, 1e+19, 1e+20, 1e+21], "seebeck_coefficient_microvolt_per_K": {"300 K": [-321, -142, -37, null], "600 K": [-410, -219, -73, null], "900 K": [-464, -270, -104, null]}, "seebeck_coefficient_with_scattering_by_density_of_states_microvolt_per_K": {"300 K": [-273, -105, -21, null], "600 K": [-362, -175, -44, null], "900 K": [-414, -222, -68, null]}, "seebeck_coefficient_by_axis_microvolt_per_K": {"a": {"300 K": [-321, -142, -37, null], "600 K": [-411, -220, -73, null], "900 K": [-464, -270, -104, null]}, "c": {"300 K": [-321, -142, -37, null], "600 K": [-410, -219, -73, null], "900 K": [-464, -269, -104, null]}}, "conductivity_over_relaxation_time_1e18_per_ohm_m_s": {"300 K": [0.11, 1.1, 9.7, null], "600 K": [0.1, 1.0, 9.6, null], "900 K": [0.1, 1.0, 9.5, null]}, "conductivity_over_relaxation_time_by_axis_1e18_per_ohm_m_s": {"a": {"300 K": [0.11, 1.1, 9.8, null], "600 K": [0.1, 1.0, 9.7, null], "900 K": [0.1, 1.0, 9.6, null]}, "c": {"300 K": [0.1, 1.0, 9.5, null], "600 K": [0.1, 1.0, 9.4, null], "900 K": [0.099, 0.98, 9.2, null]}}, "fermi_level_above_the_conduction_band_bottom_eV": {"300 K": [-0.03, 0.05, 0.29, null], "600 K": [-0.12, 0.02, 0.28, null], "900 K": [-0.22, -0.03, 0.26, null]}, "conductivity_mass_in_electron_masses": {"300 K": [0.26, 0.27, 0.29, null], "600 K": [0.27, 0.27, 0.29, null], "900 K": [0.28, 0.28, 0.3, null]}, "seebeck_mass_in_electron_masses": {"300 K": [0.26, 0.26, 0.27, null], "600 K": [0.26, 0.26, 0.27, null], "900 K": [0.26, 0.27, 0.27, null]}, "highest_power_factor_over_relaxation_time_1e10_W_per_m_K2_s": {"300 K": 2.1, "600 K": 5.9, "900 K": 11}, "doping_at_that_power_factor_per_cm3": {"300 K": 1e+19, "600 K": 3e+19, "900 K": 6e+19}, "seebeck_coefficient_at_that_power_factor_microvolt_per_K": {"300 K": -131, "600 K": -131, "900 K": -134}, "gap_of_these_bands_eV": 4.62}, "ground_state": {"method": "r²SCAN", "program": "dft", "energy_above_hull_meV_per_atom": 18, "magnetic_order": "none"}, "notes_on_the_results": {"notes": ["The bands are r²SCAN's, corrected by a fit to HSE06's own levels at 46 k-points. Near the edges the fit misses a point that is left out of it by about 6 meV, on average.", "The bands have a gap of 4.62 eV, against a gap of 3.55 eV in r²SCAN with spin–orbit coupling.", "Within 0.3 eV of their bottom, the conduction bands have minima at Γ (one valley). Near the valence band's top the fit misses one of HSE06's own levels by 28 meV.", "A null Seebeck coefficient at one doping is where the Fermi level would lie over 0.5 eV beyond the gap, which wasn't calculated.", "The remaining notes are on the crystal's structure and ground state.", "The crystal lies 18 meV per atom above another structure of this formula, a measured one (COD 2004987) in space group C2/m."]}, "run_times": {"this_property": ["r²SCAN+SOC single point with band energies, 3 runs (10 atoms, 98 k-points): from 11 s (bands at 49 k-points) to 28 s (bands at 89 k-points) on 16 vCPUs (AMD EPYC), summing to 54 s.", "r²SCAN+SOC single point with band energies, 3 runs (10 atoms, 98 k-points): from 28 s (bands at 19 k-points) to 49 s (bands at 18 k-points) on 4 vCPUs (Intel Xeon), summing to 1.9 min.", "Gaussian-process model of a hybrid's correction to the bands, 3 runs: 2 s each on 4 vCPUs (AMD EPYC), summing to 6 s.", "HSE06+SOC single point with band energies, 2 runs (10 atoms, 50 k-points, light settings): 5.8 min (bands at 20 k-points) and 13 min (bands at 16 k-points) on 16 vCPUs.", "BoltzTraP2, band interpolation and Boltzmann transport (10 atoms, 10 bands, 224 irreducible k-points): 9 s on 4 vCPUs (AMD EPYC).", "BoltzTraP2, band interpolation and search for valleys (10 atoms, 10 bands, 224 irreducible k-points): 4 s on 4 vCPUs (AMD EPYC).", "Together these used 5.4 vCPU-hours."]}}